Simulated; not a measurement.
{"formula": "NaHgRhF6", "space_group": "P-31c", "property": "Bader charges", "method": {"name": "r²SCAN, with Bader's analysis of the density", "program": "our DFT code", "known_error": "In our tests on over 100 crystals, our DFT code's and VASP's mean charges of an element differed by 0.01 e in the median, and by about 0.3 e at most, in perchlorates, where our DFT code's match a calculation with all the electrons."}, "notes": ["A Bader charge is not an oxidation state: in a salt it's usually smaller, and in an alloy it also counts how the atoms share the space.", "Our own script averages the atoms' charges, and gives any maximum of the density on a bond between two like atoms of a non-metal or metalloid to those atoms.", "The values leave out spin–orbit coupling.", "The remaining notes are on the crystal's structure and ground state.", "In our tests on compounds of Rh, Ir, Pd, Pt or Au with oxygen or a halogen, the gap in r²SCAN was typically 30 to 50% narrower than HSE06's, which may itself be too wide."], "structure": {"cell": {"a": 5.542, "c": 9.368}, "sites": [["Na", "2c", "1/3", "2/3", 0.25], ["Hg", "2b", 0, 0, 0], ["Rh", "2d", "2/3", "1/3", 0.25], ["F", "12i", 0.0352, 0.371, 0.6318]], "relaxed_in": "r²SCAN", "starting_structure": "a calculated one from the Alexandria database"}, "values": {"mean_charges_e": {"Na": 0.9, "Hg": 1.39, "Rh": 1.68, "F": -0.66}, "mean_basin_volumes_Å3": {"Na": 7.7, "Hg": 18.8, "Rh": 12.0, "F": 14.3}}, "ground_state": {"method": "r²SCAN", "program": "our DFT code", "energy_above_hull_meV_per_atom": 11, "magnetic_order": "none"}, "run_times": {"this_property": ["Our DFT code, r²SCAN single point with Bader charges (18 atoms, 196 k-points): 29 s on 4 vCPUs (Intel Xeon)."]}}